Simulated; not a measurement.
{"formula": "BiMo2F11", "space_group": "Ibam", "property": "Bader charges", "method": {"name": "r²SCAN+U (U = 2.7 eV on Mo), with Bader's analysis of the density", "program": "our DFT code", "known_error": "In our tests on over 100 crystals, our DFT code's and VASP's mean charges of an element differed by 0.01 e in the median, and by about 0.3 e at most, in perchlorates, where our DFT code's match a calculation with all the electrons."}, "notes": ["A Bader charge is not an oxidation state: in a salt it's usually smaller, and in an alloy it also counts how the atoms share the space.", "Our own script averages the atoms' charges, and gives any maximum of the density on a bond between two like atoms of a non-metal or metalloid to those atoms.", "The values leave out spin–orbit coupling.", "The remaining notes are on the crystal's structure and ground state.", "The gap in r²SCAN+U may be too narrow, but a U on Mo or W can also open a gap in a crystal that is really a metal.", "r²SCAN+U can choose the wrong magnetic order, or give one to a crystal that really has none."], "values": {"mean_charges_e": {"Bi": 2.39, "Mo": 2.68, "F": -0.71}, "mean_basin_volumes_Å3": {"Bi": 15.7, "Mo": 10.5, "F": 14.0}}, "structure": {"cell": {"a": 7.585, "b": 9.803, "c": 10.862}, "sites": [["Bi", "4a", 0, 0, 0.25], ["Mo", "8j", 0.1376, 0.3201, 0], ["F", "4d", 0.5, 0, 0], ["F", "8j", 0.1319, 0.7189, 0], ["F", "16k", 0.0985, 0.19, 0.1387], ["F", "16k", 0.2391, 0.0703, 0.3716]], "relaxed_in": "r²SCAN+U (U = 2.7 eV on Mo)", "starting_structure": "a calculated one from the Alexandria database"}, "ground_state": {"method": "r²SCAN+U", "program": "our DFT code", "energy_above_hull_meV_per_atom": 14, "magnetic_order": "antiferromagnetic"}, "notes_on_the_results": {"notes": ["The basins leave out 6% of the cell, where the density is under 0.001 electrons per bohr³."]}, "run_times": {"this_property": ["Our DFT code, r²SCAN+U single point with Bader charges (56 atoms, 48 k-points, spin-polarised): 57 s on 16 vCPUs (AMD EPYC)."]}}